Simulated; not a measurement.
{"formula": "Nd3MnAlS7", "space_group": "P6_3", "property": "orbital make-up of the electronic states", "method": {"name": "r²SCAN, with Löwdin's projections of the states", "program": "our DFT code", "known_error": "In our tests on 61 crystals, our DFT code and VASP agreed within 0.05 eV on a centre and 1 point on a share nine times in ten, but another choice of orbitals often changes a share by 10 to 60% of itself, and typically moves a centre by 0.1 eV, or by 0.3 for an early metal's d and 0.7 for a metal's p."}, "notes": ["Our DFT code projects the states on free atoms' orbitals, made orthogonal by Löwdin's method, and our own script averages over energy, so counts and shares are approximate.", "A shell's centre is the mean energy of the middle 80% of its filled states, over all its element's atoms, and its marks are the means around their 10% and 90% points. Its count includes its share of the bonds, so a formally empty shell has one too.", "Energies are from the valence-band top, and states are counted down to −12 eV, or −17 for Nd 5d, Al 3p and S 3p. A shell may have gaps between its marks, so its centre is a mean and needn't be a level. Weight in a distant band can pull a mark far out, and the centre too.", "The shares of the highest filled and the lowest empty state are means over any states that are degenerate with them. Those within 0.3 eV can differ, since a flatter band nearby can outweigh that state.", "The rest of the states lies in shells that aren't named, such as most elements' outer s, or in no orbital, as between the atoms. Most metals' empty p shells aren't projected on, so their neighbours' counts and shares take in part of that weight.", "The d shell of Nd is wide enough to take in part of the neighbours' states, so its weight in the filled states can be too high.", "The remaining notes are on the crystal's structure and ground state.", "Nd is calculated as trivalent, with its 4f electrons held in the core, so their moment and levels are left out. Its PAW file is pslibrary's, regenerated with an added f projector that was set by agreement with VASP.", "r²SCAN can choose the wrong magnetic order, or give one to a crystal that really has none."], "caution": "The crystal's structure or ground state is in some doubt; see the notes after the results.", "values": {"filled_shells": {"Nd 5d": {"electrons_per_atom": 1.8, "centre_eV": null, "lower_mark_eV": null, "upper_mark_eV": -1.5}, "Mn 3d": {"electrons_per_atom": 5.3, "centre_eV": -2.68, "lower_mark_eV": -4.2, "upper_mark_eV": -0.6}, "Al 3p": {"electrons_per_atom": 1.6, "centre_eV": null, "lower_mark_eV": null, "upper_mark_eV": -2.4}, "S 3p": {"electrons_per_atom": 4.8, "centre_eV": -2.65, "lower_mark_eV": -4.5, "upper_mark_eV": -1.2}}, "shares_within_0.3_eV_of_the_valence_band_top_percent": {"S 3p": 58, "Mn 3d": 32, "Nd 5d": 6, "the rest": 3}, "shares_within_0.3_eV_of_the_conduction_band_bottom_percent": {"Nd 5d": 48, "Mn 3d": 36, "S 3p": 7, "the rest": 9}, "shares_of_the_highest_filled_state_percent": {"S 3p": 64, "Mn 3d": 29, "Nd 5d": 4, "the rest": 3}, "shares_of_the_lowest_empty_state_percent": {"Nd 5d": 48, "Mn 3d": 34, "S 3p": 7, "the rest": 10}}, "structure": {"cell": {"a": 10.009, "c": 6.146}, "sites": [["Nd", "6c", 0.1466, 0.3774, 0], ["Mn", "2a", 0, 0, 0.3016], ["Al", "2b", "1/3", "2/3", 0.4213], ["S", "2b", "1/3", "2/3", 0.783], ["S", "6c", 0.0951, 0.2373, 0.565], ["S", "6c", 0.0981, 0.5776, 0.2735]], "relaxed_in": "r²SCAN", "starting_structure": "a calculated one from the Materials Project"}, "ground_state": {"method": "r²SCAN", "program": "our DFT code", "energy_above_hull_meV_per_atom": 0, "magnetic_order_without_4f_moments": "antiferromagnetic"}, "notes_on_the_results": {"notes": ["Part of Nd 5d lies far down, among the s bands, which pull its lower mark down to −11.6 eV, and can pull its centre too, which comes out at −3.81 eV, so neither is given as a value.", "Part of Al 3p lies far down, among the s bands, which pull its lower mark down to −12.5 eV, and can pull its centre too, which comes out at −6.88 eV, so neither is given as a value.", "The remaining notes are on the crystal's structure and ground state.", "Without a U, the gap in r²SCAN of a compound with moments on an open d shell can be several times too narrow."]}, "run_times": {"this_property": ["Our DFT code, r²SCAN single point with density of states (24 atoms, 36 k-points, 441-point k-mesh for the density of states, spin-polarised): 2.5 min on 16 vCPUs (AMD EPYC)."]}}